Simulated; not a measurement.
{"formula": "Y2GeMoO8", "space_group": "I-4", "property": "Pockels effect", "method": {"name": "r²SCAN perturbation theory for χ⁽²⁾, the Raman tensors, the Born charges and the vibrations at Γ, in a clamped cell at 0 K and at low optical frequency", "program": "The DFT code, with our own scripts for combining those by Veithen, Gonze and Ghosez's formula", "known_error": "In our tests on ten bulk crystals with gaps over 1.5 eV in r²SCAN, a main entry was typically 16% from the measured one and 0.6 to 1.3 times it, but three or four times off against films of AlN and GaN, and other entries were rougher."}, "notes": ["r is in Voigt's notation, with x, y and z along a, b and c. Symmetry gives the entries that aren't listed, and all change sign in the inverted crystal.", "Each largest value is over all polarisations of the light and directions of the field. The field's sense, which isn't given, is the one that makes r positive, and its parts' signs follow that.", "A field E changes the refractive index n by −n³rE/2.", "The remaining notes are on the crystal's structure and ground state.", "The gap in r²SCAN is typically 20 to 30% too narrow, by our tests."], "structure": {"cell": {"a": 5.093, "c": 11.037}, "sites": [["Y", "2a", 0, 0, 0], ["Y", "2c", 0, 0.5, 0.25], ["Ge", "2b", 0, 0, 0.5], ["Mo", "2d", 0, 0.5, 0.75], ["O", "8g", 0.1559, 0.2418, 0.8318], ["O", "8g", 0.1671, 0.7575, 0.4134]], "relaxed_in": "r²SCAN", "starting_structure": "a guess, made by putting other elements into another crystal's structure, and relaxing or resizing it with learned potentials"}, "values": {"largest_r_pm_per_V": 3.37, "largest_n3r_pm_per_V": 30.2, "largest_n3r_over_the_permittivity_along_the_field_pm_per_V": 1.88, "of_the_largest_r": {"light_polarised": "at θ = 48° from z and φ = 33° from x", "field": "at θ = 71° from z and φ = 38° from x", "electrons_part_pm_per_V": 0.79, "ions_part_pm_per_V": 2.57, "clamped_permittivity_along_the_field": 16.7, "vibrations_that_give_most": [{"frequency_cm-1": 137, "part_pm_per_V": 1.51, "kinetic_energy": "43% on O, 25% on Y and 23% on Mo"}, {"frequency_cm-1": 175, "part_pm_per_V": 0.4, "kinetic_energy": "55% on Y and 44% on O"}, {"frequency_cm-1": 774, "part_pm_per_V": 0.38, "kinetic_energy": "81% on O and 19% on Mo"}]}, "of_the_largest_n3r_over_the_permittivity": {"light_polarised": "at θ = 55° from z and φ = 33° from x", "field": "at θ = 49° from z and φ = 38° from x", "refractive_index": 2.087, "r_pm_per_V": 3.15, "electrons_part_pm_per_V": 0.8, "ions_part_pm_per_V": 2.35, "clamped_permittivity_along_the_field": 15.2, "vibrations_that_give_most": [{"frequency_cm-1": 137, "part_pm_per_V": 1.15, "kinetic_energy": "43% on O, 25% on Y and 23% on Mo"}, {"frequency_cm-1": 175, "part_pm_per_V": 0.3, "kinetic_energy": "55% on Y and 44% on O"}]}, "r_pm_per_V": {"r41": -3.03, "r63": -1.81, "r51": -1.03, "r13": -0.8}, "electrons_parts_pm_per_V": {"r41": -0.66, "r63": -0.61, "r51": -0.28, "r13": -0.26}, "ions_parts_pm_per_V": {"r41": -2.37, "r63": -1.2, "r51": -0.76, "r13": -0.54}, "refractive_indices_for_light_polarised": {"across c": 2.114, "along c": 2.035}}, "ground_state": {"method": "r²SCAN", "program": "dft", "energy_above_hull_meV_per_atom": 0, "magnetic_order": "none"}, "notes_on_the_results": {"notes": ["The electrons' response keeps r²SCAN's own gap, which is about 2.9 eV on its k-mesh, though a mesh can miss the band edges. The cell is clamped, as above its acoustic resonances, so the part that a piezoelectric strain adds is left out.", "The product n³r is largest for about the same light and field as r."]}, "run_times": {"this_property": ["r²SCAN DFPT Raman tensors and χ⁽²⁾ with their ground state (12 atoms, 5×5×5 k-mesh, further k-points of its own for the field's response): 38 s on 16 vCPUs (Intel Xeon).", "r²SCAN DFPT Γ-point phonons, permittivity and Born charges with their ground state (12 atoms, 128 k-points, further k-points of its own for the field's response): 25 s on 16 vCPUs (AMD EPYC).", "Together these used 17 vCPU-minutes."]}}